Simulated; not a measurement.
{"formula": "AgAl2O2(AsO4)", "space_group": "C2/c", "property": "orbital make-up of the electronic states", "method": {"name": "r²SCAN, with Löwdin's projections of the states", "program": "our DFT code", "known_error": "In our tests on 61 crystals, our DFT code and VASP agreed within 0.05 eV on a centre and 1 point on a share nine times in ten, but another choice of orbitals often changes a share by 10 to 60% of itself, and typically moves a centre by 0.1 eV, or by 0.3 for an early metal's d and 0.7 for a metal's p."}, "notes": ["Our DFT code projects the states on free atoms' orbitals, made orthogonal by Löwdin's method, and our own script averages over energy, so counts and shares are approximate.", "A shell's centre is the mean energy of the middle 80% of its filled states, over all its element's atoms, and its marks are the means around their 10% and 90% points. Its count includes its share of the bonds, so a formally empty shell has one too.", "What a shell has below the lowest energy that is counted, as in the 2s bands of N, O and F, is left out, so its count can be short.", "Energies are from the valence-band top, and states are counted down to −12 eV, or −17 for As 4s. A shell may have gaps between its marks, so its centre is a mean and needn't be a level. Weight in a distant band can pull a mark far out, and the centre too.", "The shares of the highest filled and the lowest empty state are means over any states that are degenerate with them. Those within 0.3 eV can differ, since a flatter band nearby can outweigh that state.", "The remaining notes are on the crystal's structure and ground state.", "r²SCAN puts Cu's and Ag's filled d levels too high, so such a compound's gap is typically 0.8 to 1.5 eV too narrow, and can close."], "caution": "Some of these results are doubtful; see the notes after them.", "values": {"filled_shells": {"Ag 4d": {"electrons_per_atom": 9.9, "centre_eV": -1.13, "lower_mark_eV": -2.9, "upper_mark_eV": -0.2}, "Al 3p": {"electrons_per_atom": 0.7, "centre_eV": -4.46, "lower_mark_eV": -7.4, "upper_mark_eV": -2.0}, "As 4s": {"electrons_per_atom": 0.5, "centre_eV": -10.06, "lower_mark_eV": -10.3, "upper_mark_eV": -8.5}, "As 4p": {"electrons_per_atom": 1.2, "centre_eV": -6.22, "lower_mark_eV": -7.5, "upper_mark_eV": -3.5}, "O 2p": {"electrons_per_atom": 5.1, "centre_eV": -3.44, "lower_mark_eV": -6.8, "upper_mark_eV": -1.1}}, "shares_within_0.3_eV_of_the_valence_band_top_percent": {"Ag 4d": 65, "O 2p": 31, "As 4p": 1, "the rest": 3}, "shares_within_0.3_eV_of_the_conduction_band_bottom_percent": {"As 4s": 10, "O 2p": 10, "Al 3p": 3, "Ag 4d": 1, "As 4p": 1, "the rest": 76}, "shares_of_the_highest_filled_state_percent": {"Ag 4d": 63, "O 2p": 33, "the rest": 3}, "shares_of_the_lowest_empty_state_percent": {"As 4s": 10, "O 2p": 7, "Al 3p": 1, "Ag 4d": 1, "the rest": 80}}, "structure": {"cell": {"a": 8.638, "b": 11.005, "c": 5.808, "beta": 114.14}, "sites": [["Ag", "4e", 0, 0.1026, 0.25], ["Al", "8f", 0.1266, 0.426, 0.1594], ["As", "4e", 0, 0.8036, 0.25], ["O", "8f", 0.0926, 0.2744, 0.0193], ["O", "8f", 0.1196, 0.4504, 0.4594], ["O", "8f", 0.1376, 0.1006, 0.7024]], "relaxed_in": "r²SCAN", "starting_structure": "a calculated one from the Alexandria database"}, "ground_state": {"method": "r²SCAN", "program": "our DFT code", "energy_above_hull_meV_per_atom": 70, "magnetic_order": "none"}, "notes_on_the_results": {"notes": ["The rest of the states lies in shells that aren't named, such as most elements' outer s, or in no orbital, as between the atoms. At the conduction-band bottom it is so large that the named shells are a poor description. Most metals' empty p shells aren't projected on, so their neighbours' counts and shares take in part of that weight."]}, "run_times": {"this_property": ["Our DFT code, r²SCAN single point with density of states (20 atoms, 80 k-points, 891-point k-mesh for the density of states): 32 s on 16 vCPUs (AMD EPYC)."]}}